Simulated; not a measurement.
{"title": "Selective deposition: MoO₂(acac)₂ [bis(acetylacetonato)dioxomolybdenum] on a layer of the inhibitor SiMe₃(NMe₂) [(dimethylamino)trimethylsilane] on amorphous Al₂O₃ with 7.2 OH per nm²", "layer": {"each_molecule_binds_by": "SiMe₃(NMe₂) + H* → SiC₃H₉* + C₂H₇N", "molecules_in_the_full_cell": 3, "molecules_per_nm2": 2.7, "note": "The layer is taken as given here, whether or not it would form and last at a process's temperature."}, "notation": "A star marks what is bound to the surface, and an inhibitor's group is written as its formula in square brackets.", "series": [{"series": "Selective deposition: MoO₂(acac)₂ [bis(acetylacetonato)dioxomolybdenum] on a layer of SiMe₃(NMe₂) [(dimethylamino)trimethylsilane] on each surface", "what_changes": "the surface"}, {"series": "Selective deposition: each precursor on a layer of SiMe₃(NMe₂) [(dimethylamino)trimethylsilane] on amorphous Al₂O₃ with 7.2 OH per nm²", "what_changes": "the precursor"}, {"series": "Selective deposition: MoO₂(acac)₂ [bis(acetylacetonato)dioxomolybdenum] on a layer of each inhibitor on amorphous Al₂O₃ with 7.2 OH per nm²", "what_changes": "the inhibitor"}], "method": {"slab": "The slab was cut from a glass that the learned potential PET-MAD-S 1.6 quenched from the melt, and that r²SCAN+rVV10 relaxed to zero stress. Its lower part is held, and carries three split water molecules. That potential placed the water, and annealed the slab, and r²SCAN+rVV10 then chose among several forms. Learned potentials proposed the layer's packing. For this record DFT relaxed all but the 52 held atoms of the slab's 147 (Al₃₆Si₃C₉H₃₈O₆₁), in a periodic cell of 10.36 by 10.70 Å at 90° (1.11 nm²) that is 32.5 Å high. Those atoms and that height are the full layer's.", "dft": "Plane-wave PAW DFT, with a cutoff of 540 eV (around which the plane waves fade out), the Γ point alone, Gaussian smearing of 0.01 eV and a dipole correction. Each gas is one molecule in a box, at the same cutoff. Structures were converged on r²SCAN+rVV10's own forces, to 0.05 eV/Å, or at worst 0.1, unless a doubt says otherwise, by our optimiser, in which a learned potential only chooses the next point. Each energy is then a single point with a search for lower electronic states, magnetic ones included. The values in HSE06-D3(BJ), optB88-vdW, rev-vdW-DF2 and ωB97M-V are such single points on r²SCAN+rVV10's structures, and not those methods' own minima or saddles.", "search": "The structures were proposed by the potential PET-MAD (PET-MAD-S 1.6, learned from r²SCAN without spin), with D3(BJ) added. For binding, the whole precursor was dropped on the layer from up to 32 starts, and the lowest were briefly annealed with the layer. A reaction's own start counts as bound too, unless the potential's way in to it has a hump that would hinder it. A lower start behind such a hump is noted, or listed as a reaction if it binds by over 1.8 eV. Each search's energies count from the lowest, in DFT, of a few forms of the layer alone, among them any lower one that it had itself made. These reactions were searched, unless a note says otherwise: the sort that is fastest on the clean face and up to two others, at the roomiest places that the layer leaves, and the likeliest of a few sorts of attack on the inhibitor. For each, the precursor was lowered into the layer from up to 32 starts, held with its bonds half made, and annealed. The lowest structures were climbed to saddles, or scanned along those bonds. Where the top was low, the precursor was also drawn back out by stages, to look for a higher point on its way in. DFT then converged the best path's top and its products, but didn't follow the path between them. A saddle has a negative curvature in DFT along the reacting bonds, and may have soft unstable motions besides. Where none was reached, the top is a structure that springs held, without the springs' energy, which can lie above or below the true saddle. Where the way in has a top too, the values are for the one whose free energy at 500 K is estimated to be higher, and each rate takes whichever is higher by its own method and temperature. A second learned potential also annealed some of the best structures, and its structure is used where DFT found that clearly lower. A lower pose or path, or another reaction altogether, may exist.", "warnings": "The optimiser's points go through the program's interface for dynamics, which can warn of a trajectory's energy whenever the search jumps to an unrelated structure. A real change of electronic state at a given structure shows against its single point, and is then listed as a doubt.", "states": "All of these are r²SCAN+rVV10's, unless a key names another method. An atom's number is its place in the cell, and a bonded neighbour is any atom within about 1.3 times the sum of the covalent radii, which at a saddle can be a mere contact. Energies count from the surface before the step, with any arriving gas far away. A slab's gap and edges are those of the whole thin slab at its k-points, surface states and underside included, so they aren't the material's own. The dipole is the whole cell's, and is positive where its positive end is on top. The room above a site is the mean distance to the inhibitors' nearest heavy atom from points 1.5, 3 and 4.5 Å above it, each counted up to 6 Å. Positions are those of the precursor and the atoms that hold it, with the vacuum along +z.", "rates": "Rates are by transition-state theory, from each named method's energies on r²SCAN+rVV10's structures, with a value for each temperature. The spread is the range of the methods' logarithms. rev-vdW-DF2 and optB88-vdW are close kin, so their agreement shows little. Gases are ideal, with their translation, rigid rotation, symmetry number and spin. Calculated vibrations are r²SCAN+rVV10's harmonic ones, of the whole molecule and of the surface's light atoms that it engages. A small imaginary one counts as real, and any under 50 cm⁻¹ is raised to that. Estimated vibrations come from a rule of ours, which turns a gas's rigid motions into soft vibrations and is fitted to calculated ones, so their prefactors are only typical ones. On 919 calculated states, most of them outside that fit, it misses the free energy's thermal part by 12% on average (about 13-fold in a rate at 280 °C), and by far more with bulky ligands, so it's shifted to match a like calculated state where there is one. For a bulky precursor that is bonded or reacting on an insulator's layer, that shift instead comes from fits of ours to how tightly its structure is held, made on about 4,000 calculated states. With each face left out in turn, they miss those states' thermal part by 5% on average (about threefold in a rate at 250 °C). They're less sure in the most crowded states, and at a top that is no saddle. Every site is taken to cover 0.2 nm², to match the calculated one, to ignore its neighbours and to trap each molecule that strikes it while it's empty. Desorption follows from that by detailed balance. “At once” marks a constant over kT/h, about 10¹³ s⁻¹, where this theory fails and no spread is given. A reaction's rate is how fast an unreacted site is converted for good, if that were its only reaction. A product can fall back until its by-product leaves, or until a further step uses it up, which is assumed to take a second. Only the time that a site spends unreacted is counted, so a rate can exceed that step's. The rate includes the wait for a molecule, so it can't exceed the collisions, and methods that all reach that limit may still differ on the barrier. Tunnelling, other conformers and a weakly bound molecule's free gliding are left out, so the spread isn't the whole error. These are single steps on an ideal face, and not rates of growth."}, "known_errors": ["This method's transition states missed our check against measurements: r²SCAN+rVV10 put 18 of 19, mostly of small molecules on silicon and metals, lower against the gas than experiments do, and was off by 0.38 eV on average (76% of their mean size, or 3.7 decades in a rate at 250 °C), and rev-vdW-DF2 by 0.30 eV (59%). A second check judged r²SCAN+rVV10's mean errors by pass marks that we fixed beforehand. Its measurements are mostly of small molecules, and its desorptions mostly of weakly bound ones, near 200 K. The 55 free-energy barriers to desorption from metals were 22% off, mostly too high, which passes, but is no better than guessing one value for all (rev-vdW-DF2 was 30% off, mostly too low, and misses). Without Au and Ag r²SCAN+rVV10's error is 32%, which would miss. The 31 on bare oxides and graphite were 18% off, which passes (rev-vdW-DF2 was 29% off, and misses). The 20 prefactors of desorption were 1.5 decades off, mostly too high, which only just passes, but is no better than guessing one value for all. The 16 free-energy barriers to a first reaction on metals were 26% off, mostly too low, which misses (rev-vdW-DF2 was 26% off, mostly too low, and misses). The 14 free-energy barriers to a layer's decomposition on metals were 51% off, mostly too high, which misses, and is no better than guessing one value for all (rev-vdW-DF2 was 50% off, and misses). The worst was four times too high, in a perfect layer that left its fragments no free site, and 3 more layers gave no value. The 10 chances that a precursor reacts at a collision were 4.2 decades off, too high in 8, which misses, and is no better than guessing one value for all (rev-vdW-DF2 was 4.0 decades off, too high in 8, and misses). About half of those references are our estimates from the dose that saturates a face, whereas the calculation is for its best site. The 12 chances that H₂ or CH₄ reacts at a collision with a metal were 1.6 decades off, too high in 12, which passes (rev-vdW-DF2 was 1.0 decades off, too high in 10, and passes). The 43 full layers' densities were 27% off, which misses. On metals the outcome was right for 42 of 43 molecules that react on heating, and 18 of 27 that leave whole, which misses. Another 5 of its slowest cases hadn't ended. No rate was checked for a precursor of Mo, Ru or Hf, on a native oxide, or for any precursor on a layer.", "The layer is one packing in a small periodic cell, on an ideal slab, and a missing molecule repeats in every cell. A real layer has a range of gaps, and boundaries and dirt, and can spread aside to make room. A co-reactant can also change it, as by hydrolysing a silane's remaining ligands. So these numbers don't say whether a real film grows. No barrier in a layer has been checked against a measurement.", "Forty cases on layers were searched again, from another seed and with twice the effort. In r²SCAN+rVV10, 76 bound states moved by 0.06 eV on average (5% of the binding), and three were lower by 0.2 to 0.9 eV. 126 reactions' tops moved by 0.15 eV (13% of their mean distance from the gas's level): 12 were lower by 0.2 to 1.3 eV, and 14 higher by 0.2 to 1.0. So the fastest rate at 250 °C moved over a hundredfold on 17 of 75 faces. Both searches share their potentials and their rules for sites, and can miss the same path.", "Outside the rates, energies are electronic ones, extrapolated to no smearing, with no zero-point, thermal or entropy terms and no spin–orbit coupling. They hold for this slab and coverage, and the slab's size wasn't varied for this case.", "These are calculated steps on ideal slabs, and no forecast of whether or where a film grows, even where the methods agree. A rule that we built on such steps called 22 of 50 published cases of selective deposition rightly (44%), where always saying “no selectivity” gets 25.", "The Al₂O₃ slab isn't in its lowest form. The values here count from the slab as it was prepared, unless they say otherwise."], "doubts": ["This is one patch of 1.1 nm² of one glass, whose sites differ from each other and from other patches'."], "on_the_full_layer": {"doubts": ["Some of these results are doubtful; see the notes after them."], "the_layer_alone": {"room_above_the_roomiest_site_Å": 3.3, "gap_eV": {"r²SCAN+rVV10": 4.08, "HSE06-D3(BJ)": 4.98}, "band_edges_from_the_vacuum_eV": {"r²SCAN+rVV10": {"highest_filled": -6.45, "lowest_empty": -2.37}, "HSE06-D3(BJ)": {"highest_filled": -7.12, "lowest_empty": -2.15}}, "dipole_e_Å": -0.4}, "binding": {"value": {"quantity": "adsorption energy of the whole precursor, which is negative where it binds", "eV": {"r²SCAN+rVV10": -0.9, "HSE06-D3(BJ)": -1.0, "optB88-vdW": -1.17, "rev-vdW-DF2": -0.76, "ωB97M-V": -0.99}, "agreement": "The slab's 5 methods with dispersion agree on the sign, and span 0.41 eV, or 46% of r²SCAN+rVV10's value."}, "held_by": "hydrogen bonding of its O to the face's H", "shortest_distances_Å": {"its O to the face's H": 2.08}, "height_of_its_Mo_above_the_undisturbed_layer's_highest_heavy_atom_Å": 0.1, "bader_charge_of_the_bound_molecule_e": -0.02}, "reactions": [{"sort": "exchange of its acac with the face's O–H", "equation": "O–H* + MoO₂(acac)₂ → O–MoO₂(acac)* + Hacac"}, {"sort": "an attack across the Si–O bond that anchors the inhibitor", "equation": "O–[C₃H₉Si]* + MoO₂(acac)₂ → O–MoO(acac)₂(O[C₃H₉Si])*", "outcome": "DFT converged a saddle, which in the learned potential leads from the whole precursor to the products. On the way in between the inhibitors, the potential found no hump that lay above both its own top of the reaction and a level 1.1 eV under the gas.", "values": [{"quantity": "energy of the saddle, from the layer and the gas apart", "eV": {"r²SCAN+rVV10": 0.89, "HSE06-D3(BJ)": 1.08, "optB88-vdW": 0.68, "rev-vdW-DF2": 1.13, "ωB97M-V": 0.86}, "agreement": "The slab's 5 methods with dispersion agree on the sign, and span 0.45 eV, or 51% of r²SCAN+rVV10's value."}, {"quantity": "barrier, from the bound precursor to the saddle", "eV": {"r²SCAN+rVV10": 1.79, "HSE06-D3(BJ)": 2.09, "optB88-vdW": 1.86, "rev-vdW-DF2": 1.88, "ωB97M-V": 1.85}, "agreement": "The slab's 5 methods with dispersion span 0.30 eV, or 17% of r²SCAN+rVV10's value."}, {"quantity": "reaction energy with all the products on the surface, from the layer and the gas apart", "eV": {"r²SCAN+rVV10": 0.16, "HSE06-D3(BJ)": 0.38, "optB88-vdW": 0.01, "rev-vdW-DF2": 0.46, "ωB97M-V": 0.18}, "agreement": "The slab's 5 methods with dispersion agree on the sign, and span 0.45 eV, or 281% of r²SCAN+rVV10's value."}], "states": [{"state": "the reaction's top", "energy_eV": 0.89, "lengths_Å": {"Si109–O149": 2.04, "Mo148–O105": 2.38, "Si109–O105": 1.73}, "height_of_its_Mo_above_the_undisturbed_layer's_highest_heavy_atom_Å": -0.6, "bonded_neighbours_Å": {"O105": "Si109 1.73, Al75 1.81, Mo148 2.38", "Si109": "O105 1.73, O149 2.04, C118 1.87, C114 1.92, C110 1.93", "Mo148": "O150 1.68, O149 1.75, O157 2.07, O171 2.15, O167 2.15, O153 2.17, O105 2.38", "O149": "Mo148 1.75, Si109 2.04"}, "bader_charges_e": {"O105": -1.59, "Si109": 3.04, "Mo148": 2.75, "O149": -1.0}, "gap_eV": {"r²SCAN+rVV10": 2.85, "HSE06-D3(BJ)": 3.72}, "dipole_e_Å": 0.24}, {"state": "the products on the surface", "energy_eV": 0.16, "lengths_Å": {"Si109–O149": 1.65, "Mo148–O105": 1.85, "Si109–O105": 3.02}, "height_of_its_Mo_above_the_undisturbed_layer's_highest_heavy_atom_Å": -0.8, "bonded_neighbours_Å": {"O105": "Al75 1.78, Mo148 1.85", "Si109": "O149 1.65, C118 1.86, C110 1.88, C114 1.88", "Mo148": "O150 1.68, O105 1.85, O149 1.90, O167 2.10, O157 2.17, O153 2.21, O171 2.32", "O149": "Si109 1.65, Mo148 1.90"}, "bader_charges_e": {"O105": -1.25, "Si109": 3.03, "Mo148": 2.82, "O149": -1.34}, "gap_eV": {"r²SCAN+rVV10": 2.87, "HSE06-D3(BJ)": 3.66}, "dipole_e_Å": 0.02}]}], "not_searched": ["The clean face's reaction MoO₂(acac)₂ → MoO₂(acac)* + acac* wasn't searched here.", "The clean face's reaction O–H* + MoO₂(acac)₂ → O–MoO(OH)(acac)₂* wasn't searched here."], "rates": {"celsius": [150, 250, 350], "gas_pressure_Pa": 10, "log10_collisions_with_a_site_per_second": [4.2, 4.1, 4.1], "the_whole_molecule": {"vibrations": "estimated", "entropy_of_adsorption_J_per_mol_K_at_250_C_and_1_bar": -204, "desorption": {"log10_prefactor_per_second_at_250_C": 18.6, "arrhenius_activation_energy_eV_at_250_C": {"r²SCAN+rVV10": 0.78, "rev-vdW-DF2": 0.64, "optB88-vdW": 1.06, "HSE06-D3(BJ)": 0.89, "ωB97M-V": 0.87}, "log10_rate_constant_per_second": {"r²SCAN+rVV10": [9.2, 11.0, 12.2], "rev-vdW-DF2": [10.9, 12.4, "at once"], "optB88-vdW": [5.9, 8.4, 10.0], "HSE06-D3(BJ)": [7.9, 10.0, 11.4], "ωB97M-V": [8.1, 10.1, 11.5], "spread": [5.0, 4.0, null]}}, "log10_share_of_sites_taken_if_it_did_not_react": {"r²SCAN+rVV10": [-5.0, -6.9, -8.1], "rev-vdW-DF2": [-6.7, -8.3, -9.3], "optB88-vdW": [-1.8, -4.2, -5.9], "HSE06-D3(BJ)": [-3.8, -5.9, -7.3], "ωB97M-V": [-4.0, -6.0, -7.4], "spread": [4.9, 4.1, 3.4]}}, "reactions": [{"equation": "O–H* + MoO₂(acac)₂ → O–MoO₂(acac)* + Hacac"}, {"equation": "O–[C₃H₉Si]* + MoO₂(acac)₂ → O–MoO(acac)₂(O[C₃H₉Si])*, where the inhibitor's group is in square brackets", "note": "By r²SCAN+rVV10 at 150 °C its product mostly falls back, so its rate rests on the assumed further step, and would be higher if that is quicker.", "vibrations": "estimated", "over_its_transition_state_from_the_bound_molecule": {"log10_prefactor_per_second_at_250_C": 9.8, "log10_rate_constant_per_second": {"r²SCAN+rVV10": [-11.2, -7.2, -4.4], "rev-vdW-DF2": [-12.3, -8.1, -5.2], "optB88-vdW": [-12.0, -7.8, -5.0], "HSE06-D3(BJ)": [-14.7, -10.1, -6.9], "ωB97M-V": [-11.9, -7.8, -4.9], "spread": [3.5, 2.9, 2.5]}}, "log10_rate_per_site_per_second_if_it_were_the_only_reaction": {"r²SCAN+rVV10": [-21.2, -20.6, -20.2], "rev-vdW-DF2": [-24.7, -23.5, -22.6], "optB88-vdW": [-19.3, -19.1, -19.0], "HSE06-D3(BJ)": [-23.8, -22.7, -22.0], "ωB97M-V": [-21.4, -20.8, -20.4], "spread": [5.4, 4.4, 3.6]}}]}, "notes_on_the_results": {"doubts": ["D3's coefficients for Mo switch near these structures, by a step of about 0.13 eV for each such atom, so HSE06-D3(BJ)'s values are less sure."]}}, "on_the_layer_with_one_molecule_missing": {"doubts": ["Some of these results are doubtful; see the notes after them."], "the_layer_alone": {"room_above_the_roomiest_site_Å": 4.3, "gap_eV": {"r²SCAN+rVV10": 4.16, "HSE06-D3(BJ)": 5.06}, "band_edges_from_the_vacuum_eV": {"r²SCAN+rVV10": {"highest_filled": -6.48, "lowest_empty": -2.32}, "HSE06-D3(BJ)": {"highest_filled": -7.15, "lowest_empty": -2.1}}, "dipole_e_Å": -0.36}, "binding": {"doubts": ["Some of these results are doubtful; see the notes after them."], "value": {"quantity": "adsorption energy of the whole precursor, which is negative where it binds", "eV": {"r²SCAN+rVV10": -1.57, "HSE06-D3(BJ)": -1.64, "optB88-vdW": -1.83, "rev-vdW-DF2": -1.32, "ωB97M-V": -1.62}, "agreement": "The slab's 5 methods with dispersion agree on the sign, and span 0.51 eV, or 32% of r²SCAN+rVV10's value."}, "held_by": "bonding of its O to the face's Al", "shortest_distances_Å": {"its O to the face's Al": 1.96}, "height_of_its_Mo_above_the_undisturbed_layer's_highest_heavy_atom_Å": -1.6, "bader_charge_of_the_bound_molecule_e": -0.04, "notes": ["HSE06-D3(BJ)'s values are less sure, since the program warned of the bound precursor (dispersion reference change)."], "notes_on_the_results": {"doubts": ["The bound precursor comes within 2.2 Å of its periodic image, so its energy includes that contact."]}}, "reactions": [{"sort": "exchange of its acac with the face's O–H", "equation": "O–H* + MoO₂(acac)₂ → O–MoO₂(acac)* + Hacac", "outcome": "DFT converged a saddle, which in the learned potential leads from the whole precursor to the products. On the way in between the inhibitors, the potential found no hump that lay above both its own top of the reaction and a level 1.1 eV under the gas.", "values": [{"quantity": "energy of the saddle, from the layer and the gas apart", "eV": {"r²SCAN+rVV10": -0.62, "HSE06-D3(BJ)": -0.67, "optB88-vdW": -0.9, "rev-vdW-DF2": -0.4, "ωB97M-V": -0.66}, "agreement": "The slab's 5 methods with dispersion agree on the sign, and span 0.50 eV, or 81% of r²SCAN+rVV10's value."}, {"quantity": "barrier, from the bound precursor to the saddle", "eV": {"r²SCAN+rVV10": 0.95, "HSE06-D3(BJ)": 0.97, "optB88-vdW": 0.93, "rev-vdW-DF2": 0.92, "ωB97M-V": 0.96}, "agreement": "The slab's 5 methods with dispersion span 0.05 eV, or 5% of r²SCAN+rVV10's value."}, {"quantity": "that top less the same reaction's on the clean face, each from its own reactants apart, in its own cell and at its own best site, which needn't be the same one", "eV": {"r²SCAN+rVV10": 0.26, "HSE06-D3(BJ)": 0.28, "optB88-vdW": 0.13, "rev-vdW-DF2": 0.31, "ωB97M-V": 0.12}, "agreement": "The slab's 5 methods with dispersion agree on the sign, and span 0.19 eV, or 73% of r²SCAN+rVV10's value."}, {"quantity": "reaction energy with all the products on the surface, from the layer and the gas apart", "eV": {"r²SCAN+rVV10": -1.54, "HSE06-D3(BJ)": -1.85, "optB88-vdW": -1.95, "rev-vdW-DF2": -1.48, "ωB97M-V": -1.56}, "agreement": "The slab's 5 methods with dispersion agree on the sign, and span 0.47 eV, or 31% of r²SCAN+rVV10's value."}, {"quantity": "reaction energy with its last product in the gas, from the layer and the gas apart", "eV": {"r²SCAN+rVV10": -0.77, "HSE06-D3(BJ)": -1.03, "optB88-vdW": -0.91, "rev-vdW-DF2": -0.74, "ωB97M-V": -0.72}, "agreement": "The slab's 5 methods with dispersion agree on the sign, and span 0.31 eV, or 40% of r²SCAN+rVV10's value."}], "notes": ["HSE06-D3(BJ)'s values are less sure, since the program warned of the reaction's top (dispersion reference change)."], "states": [{"state": "the reaction's top", "energy_eV": -0.62, "lengths_Å": {"H108–O145": 2.58, "Mo136–O107": 2.75, "O107–H108": 0.96, "Mo136–O141": 2.32, "Mo136–O145": 2.03}, "height_of_its_Mo_above_the_undisturbed_layer's_highest_heavy_atom_Å": -1.4, "bonded_neighbours_Å": {"O107": "H108 0.96, Al73 1.79", "H108": "O107 0.96", "Mo136": "O138 1.69, O137 1.71, O145 2.03, O159 2.05, O155 2.13, O141 2.32", "O145": "C143 1.29, Mo136 2.03"}, "bader_charges_e": {"O107": -1.37, "H108": 0.56, "Mo136": 2.77, "O145": -1.18}, "gap_eV": {"r²SCAN+rVV10": 2.85, "HSE06-D3(BJ)": 3.76}, "dipole_e_Å": 0.45}, {"state": "the products on the surface", "energy_eV": -1.54, "lengths_Å": {"H108–O145": 1.02, "Mo136–O107": 1.81, "O107–H108": 3.9, "Mo136–O141": 3.93, "Mo136–O145": 3.88}, "height_of_its_Mo_above_the_undisturbed_layer's_highest_heavy_atom_Å": -1.8, "bonded_neighbours_Å": {"O107": "Mo136 1.81, Al73 1.83", "H108": "O145 1.02", "Mo136": "O138 1.69, O137 1.74, O107 1.81, O159 2.09, O155 2.11", "O145": "H108 1.02, C143 1.32"}, "bader_charges_e": {"O107": -1.23, "H108": 0.65, "Mo136": 2.73, "O145": -1.2}, "gap_eV": {"r²SCAN+rVV10": 3.17, "HSE06-D3(BJ)": 4.01}, "dipole_e_Å": 0.23}, {"state": "the surface without what leaves", "energy_eV": -0.77, "lengths_Å": {"Mo136–O107": 1.81}, "height_of_its_Mo_above_the_undisturbed_layer's_highest_heavy_atom_Å": -1.9, "bonded_neighbours_Å": {"O107": "Mo136 1.81, Al73 1.83", "Mo136": "O138 1.70, O137 1.73, O107 1.81, O155 2.09, O159 2.11"}, "bader_charges_e": {"O107": -1.24, "Mo136": 2.73}, "gap_eV": {"r²SCAN+rVV10": 3.28, "HSE06-D3(BJ)": 4.28}, "dipole_e_Å": 0.25}], "positions_Å": {"the reaction's top": "Al73 2.86 8.34 14.94; O107 3.15 8.41 16.70; H108 2.98 7.58 17.16; Mo136 4.64 9.95 18.43; O137 3.63 10.85 17.39; O138 6.13 10.66 18.06; C139 6.50 8.14 22.25; C140 5.92 8.21 20.86; O141 5.72 9.36 20.39; C142 5.68 7.02 20.15; C143 5.48 7.02 18.78; C144 5.51 5.74 18.01; O145 5.35 8.08 18.07; H146 6.60 7.12 22.61; H147 7.49 8.61 22.22; H148 5.88 8.73 22.93; H149 5.84 6.07 20.64; H150 5.36 4.87 18.65; H151 6.49 5.64 17.53; H152 4.75 5.75 17.22; C153 1.90 7.87 21.24; C154 2.71 9.01 20.71; O155 3.20 8.84 19.55; C156 2.90 10.17 21.46; C157 3.64 11.26 21.00; C158 3.82 12.47 21.87; O159 4.22 11.34 19.87; H160 2.58 7.04 21.46; H161 1.22 7.52 20.46; H162 1.34 8.14 22.14; H163 2.43 10.24 22.43; H164 4.83 12.42 22.30; H165 3.09 12.51 22.67; H166 3.77 13.37 21.26"}}, {"sort": "an attack across the Si–O bond that anchors the inhibitor", "equation": "O–[C₃H₉Si]* + MoO₂(acac)₂ → O–MoO(acac)₂(O[C₃H₉Si])*", "outcome": "DFT converged a saddle. On the way in between the inhibitors, the potential found no hump that lay above both its own top of the reaction and a level 1.1 eV under the gas.", "doubts": ["Some of these results are doubtful; see the notes after them."], "values": [{"quantity": "energy of the saddle, from the layer and the gas apart", "eV": {"r²SCAN+rVV10": 0.97, "HSE06-D3(BJ)": 1.24, "optB88-vdW": 0.68, "rev-vdW-DF2": 1.21, "ωB97M-V": 0.94}, "agreement": "The slab's 5 methods with dispersion agree on the sign, and span 0.56 eV, or 58% of r²SCAN+rVV10's value."}, {"quantity": "barrier, from the bound precursor to the saddle", "eV": {"r²SCAN+rVV10": 2.53, "HSE06-D3(BJ)": 2.88, "optB88-vdW": 2.51, "rev-vdW-DF2": 2.54, "ωB97M-V": 2.55}, "agreement": "The slab's 5 methods with dispersion span 0.37 eV, or 15% of r²SCAN+rVV10's value."}, {"quantity": "reaction energy with all the products on the surface, from the layer and the gas apart", "eV": {"r²SCAN+rVV10": -1.12, "HSE06-D3(BJ)": -1.07, "optB88-vdW": -1.4, "rev-vdW-DF2": -0.83, "ωB97M-V": -1.15}, "agreement": "The slab's 5 methods with dispersion agree on the sign, and span 0.57 eV, or 51% of r²SCAN+rVV10's value."}], "notes": ["HSE06-D3(BJ)'s values are less sure, since the program warned of the products on the surface (dispersion reference change)."], "states": [{"state": "the reaction's top", "energy_eV": 0.97, "lengths_Å": {"Si110–O137": 2.06, "Mo136–O105": 2.09, "Si110–O105": 1.83}, "height_of_its_Mo_above_the_undisturbed_layer's_highest_heavy_atom_Å": -2.0, "other_changes_among_the_surface's_own_bonds": "Al55–O85 formed", "bonded_neighbours_Å": {"O105": "Si110 1.83, Al75 1.84, Mo136 2.09", "Si110": "O105 1.83, O137 2.06, C119 1.86, C111 1.90, C115 1.92", "Mo136": "O138 1.72, O137 1.77, O141 2.05, O105 2.09, O155 2.15, O145 2.21, O159 2.23", "O137": "Mo136 1.77, Si110 2.06"}, "bader_charges_e": {"O105": -1.49, "Si110": 3.03, "Mo136": 2.77, "O137": -1.0}, "gap_eV": {"r²SCAN+rVV10": 2.32, "HSE06-D3(BJ)": 3.19}, "dipole_e_Å": 0.42}, {"state": "the products on the surface", "energy_eV": -1.12, "lengths_Å": {"Si110–O137": 1.68, "Mo136–O105": 1.78, "Si110–O105": 3.72}, "height_of_its_Mo_above_the_undisturbed_layer's_highest_heavy_atom_Å": -2.2, "bonded_neighbours_Å": {"O105": "Mo136 1.78, Al75 1.83", "Si110": "O137 1.68, C115 1.86, C119 1.86, C111 1.87", "Mo136": "O138 1.71, O105 1.78, O137 1.87, O159 2.00, O141 2.07, O155 2.23", "O137": "Si110 1.68, Mo136 1.87"}, "bader_charges_e": {"O105": -1.14, "Si110": 3.03, "Mo136": 2.86, "O137": -1.34}, "gap_eV": {"r²SCAN+rVV10": 2.26, "HSE06-D3(BJ)": 3.04}, "dipole_e_Å": 0.5}], "notes_on_the_results": {"doubts": ["Its saddle wasn't followed down to the reactants and the products."]}}], "not_searched": ["The clean face's reaction MoO₂(acac)₂ → MoO₂(acac)* + acac* wasn't searched here.", "The clean face's reaction O–H* + MoO₂(acac)₂ → O–MoO(OH)(acac)₂* wasn't searched here."], "rates": {"celsius": [150, 250, 350], "gas_pressure_Pa": 10, "log10_collisions_with_a_site_per_second": [4.2, 4.1, 4.1], "the_whole_molecule": {"vibrations": "estimated", "entropy_of_adsorption_J_per_mol_K_at_250_C_and_1_bar": -248, "desorption": {"log10_prefactor_per_second_at_250_C": 20.9, "arrhenius_activation_energy_eV_at_250_C": {"r²SCAN+rVV10": 1.46, "rev-vdW-DF2": 1.22, "optB88-vdW": 1.72, "HSE06-D3(BJ)": 1.53, "ωB97M-V": 1.51}, "log10_rate_constant_per_second": {"r²SCAN+rVV10": [3.4, 6.8, 9.0], "rev-vdW-DF2": [6.3, 9.1, 11.0], "optB88-vdW": [0.3, 4.3, 6.9], "HSE06-D3(BJ)": [2.6, 6.1, 8.4], "ωB97M-V": [2.8, 6.3, 8.6], "spread": [6.0, 4.8, 4.1]}}, "log10_share_of_sites_taken_if_it_did_not_react": {"r²SCAN+rVV10": [-0.1, -2.7, -4.9], "rev-vdW-DF2": [-2.2, -5.0, -6.9], "optB88-vdW": [0.0, -0.4, -2.8], "HSE06-D3(BJ)": [0.0, -2.0, -4.4], "ωB97M-V": [0.0, -2.2, -4.6], "spread": [2.2, 4.6, 4.1]}}, "reactions": [{"equation": "O–H* + MoO₂(acac)₂ → O–MoO₂(acac)* + Hacac", "vibrations": "calculated and estimated", "over_its_transition_state_from_the_bound_molecule": {"log10_prefactor_per_second_at_250_C": 13.2, "arrhenius_activation_energy_eV_at_250_C": {"r²SCAN+rVV10": 0.93, "rev-vdW-DF2": 0.91, "optB88-vdW": 0.92, "HSE06-D3(BJ)": 0.96, "ωB97M-V": 0.95}, "log10_rate_constant_per_second": {"r²SCAN+rVV10": [2.1, 4.2, 5.6], "rev-vdW-DF2": [2.4, 4.4, 5.8], "optB88-vdW": [2.3, 4.4, 5.8], "HSE06-D3(BJ)": [1.8, 4.0, 5.4], "ωB97M-V": [1.9, 4.1, 5.5], "spread": [0.6, 0.4, 0.4]}}, "log10_reverse_rate_constant_per_second": {"r²SCAN+rVV10": [1.0, 3.1, 4.5], "rev-vdW-DF2": [-1.0, 1.5, 3.2], "optB88-vdW": [-0.7, 1.7, 3.4], "HSE06-D3(BJ)": [-2.2, 0.5, 2.3], "ωB97M-V": [1.1, 3.2, 4.6], "spread": [3.3, 2.7, 2.3]}, "desorption_of_its_by_product": {"log10_prefactor_per_second_at_250_C": 18.2, "arrhenius_activation_energy_eV_at_250_C": {"r²SCAN+rVV10": 0.66, "rev-vdW-DF2": 0.63, "optB88-vdW": 0.93, "HSE06-D3(BJ)": 0.71, "ωB97M-V": 0.73}, "log10_rate_constant_per_second": {"r²SCAN+rVV10": [10.3, 11.9, 12.9], "rev-vdW-DF2": [10.7, 12.2, 13.1], "optB88-vdW": [7.1, 9.2, 10.7], "HSE06-D3(BJ)": [9.7, 11.3, 12.4], "ωB97M-V": [9.5, 11.2, 12.3], "spread": [3.6, 3.0, 2.4]}}, "log10_chance_that_a_colliding_molecule_reacts_before_it_leaves": {"r²SCAN+rVV10": [-1.4, -2.6, -3.4], "rev-vdW-DF2": [-4.0, -4.7, -5.2], "optB88-vdW": [0.0, -0.3, -1.2], "HSE06-D3(BJ)": [-0.8, -2.1, -3.0], "ωB97M-V": [-1.0, -2.2, -3.1], "spread": [4.0, 4.4, 4.0]}, "log10_rate_per_site_per_second_if_it_were_the_only_reaction": {"r²SCAN+rVV10": [2.0, 1.5, 0.7], "rev-vdW-DF2": [0.2, -0.6, -1.1], "optB88-vdW": [2.3, 3.7, 2.9], "HSE06-D3(BJ)": [1.8, 2.0, 1.1], "ωB97M-V": [1.9, 1.9, 1.0], "spread": [2.1, 4.3, 4.0]}}, {"equation": "O–[C₃H₉Si]* + MoO₂(acac)₂ → O–MoO(acac)₂(O[C₃H₉Si])*, where the inhibitor's group is in square brackets", "vibrations": "estimated", "over_its_transition_state_from_the_bound_molecule": {"log10_prefactor_per_second_at_250_C": 10.9, "log10_rate_constant_per_second": {"r²SCAN+rVV10": [-19.3, -13.5, -9.6], "rev-vdW-DF2": [-19.3, -13.5, -9.6], "optB88-vdW": [-19.0, -13.3, -9.4], "HSE06-D3(BJ)": [-23.4, -16.8, -12.4], "ωB97M-V": [-19.5, -13.7, -9.7], "spread": [4.4, 3.5, 3.0]}}, "log10_rate_per_site_per_second_if_it_were_the_only_reaction": {"r²SCAN+rVV10": [-19.3, -16.2, -14.5], "rev-vdW-DF2": [-21.5, -18.6, -16.5], "optB88-vdW": [-19.0, -13.7, -12.2], "HSE06-D3(BJ)": [-23.4, -18.8, -16.7], "ωB97M-V": [-19.5, -15.9, -14.3], "spread": [4.4, 5.1, 4.5]}}]}, "notes_on_the_results": {"doubts": ["D3's coefficients for Mo switch near these structures, by a step of about 0.14 eV for each such atom, so HSE06-D3(BJ)'s values are less sure."]}}, "run_times": ["annealing of the layer with the learned potential PET-MAD and D3(BJ), 2 runs (135 to 147 atoms): 353 to 649 s each on 16 vCPUs (AMD EPYC, Intel Xeon).", "search for the precursor's poses on the layer with the learned potential PET-MAD and D3(BJ), 2 runs (166 to 178 atoms): 1,222 to 1,520 s each on 16 vCPUs (AMD EPYC, Intel Xeon).", "search for the precursor's reaction in the layer with the learned potential PET-MAD and D3(BJ), 4 runs (166 to 178 atoms): 2,960 to 4,535 s each on 16 vCPUs (AMD EPYC, Intel Xeon).", "r²SCAN+rVV10 relaxation of a molecule in the DFT code, with the learned potential PET-MAD choosing the steps (31 atoms): 45 s on 16 vCPUs (AMD EPYC).", "r²SCAN+rVV10 single point of a molecule in the DFT code, with a search for lower electronic states (31 atoms): 78 s on 16 vCPUs (AMD EPYC).", "r²SCAN+rVV10 relaxation, with the learned potential PET-MAD choosing the steps, 20 runs (135 to 178 atoms): 26 to 201 s each on 16 vCPUs (AMD EPYC, Intel Xeon).", "anneals by molecular dynamics, and relaxations with a learned potential, and not DFT, 7 runs (166 to 178 atoms): 55 to 141 s each on one shared H100.", "r²SCAN+rVV10 single point, with a search for lower electronic states, 14 runs (135 to 178 atoms): 55 to 333 s each on 16 vCPUs (AMD EPYC, Intel Xeon).", "r²SCAN+rVV10 search for a saddle in the DFT code, with the learned potential PET-MAD choosing the steps, 5 runs (166 to 178 atoms): 153 to 1,147 s each on 16 vCPUs (AMD EPYC, Intel Xeon).", "r²SCAN+rVV10 relaxation of a molecule in the DFT code, with the learned potential PET-MAD choosing the steps (15 atoms): 41 s on 8 vCPUs (AMD EPYC).", "r²SCAN+rVV10 single point of a molecule in the DFT code, with a search for lower electronic states (15 atoms): 29 s on 8 vCPUs (AMD EPYC).", "rev-vdW-DF2 single point, with a search for lower electronic states, 2 runs (135 to 147 atoms): 52 to 55 s each on 16 vCPUs (AMD EPYC).", "optB88-vdW single point, with a search for lower electronic states, 2 runs (135 to 147 atoms): 46 to 55 s each on 16 vCPUs (AMD EPYC).", "HSE06-D3(BJ) single point, with a search for lower electronic states, 2 runs (135 to 147 atoms): 12 to 15 s each on one H200.", "ωB97M-V single point, with a search for lower electronic states, 2 runs (135 to 147 atoms): 26 to 36 s each on one H200.", "rev-vdW-DF2 single point of a molecule in the DFT code, with a search for lower electronic states (31 atoms): 27 s on 16 vCPUs (AMD EPYC).", "optB88-vdW single point of a molecule in the DFT code, with a search for lower electronic states (31 atoms): 25 s on 16 vCPUs (AMD EPYC).", "HSE06-D3(BJ) single point of a molecule in the DFT code, with a search for lower electronic states (31 atoms): 61 s on 16 vCPUs (AMD EPYC).", "ωB97M-V single point of a molecule in the DFT code, with a search for lower electronic states (31 atoms): 420 s on 16 vCPUs (Intel Xeon).", "rev-vdW-DF2 single point of a molecule in the DFT code, with a search for lower electronic states (15 atoms): 19 s on 8 vCPUs (AMD EPYC).", "optB88-vdW single point of a molecule in the DFT code, with a search for lower electronic states (15 atoms): 19 s on 8 vCPUs (AMD EPYC).", "HSE06-D3(BJ) single point of a molecule in the DFT code, with a search for lower electronic states (15 atoms): 25 s on 8 vCPUs (AMD EPYC).", "ωB97M-V single point of a molecule in the DFT code, with a search for lower electronic states (15 atoms): 61 s on 8 vCPUs (AMD EPYC).", "rev-vdW-DF2 single points on 6 structures in the DFT code, with a search for lower electronic states, 2 runs (166 to 178 atoms): 379 to 406 s each on 16 vCPUs (AMD EPYC, Intel Xeon).", "optB88-vdW single points on 6 structures in the DFT code, with a search for lower electronic states, 2 runs (166 to 178 atoms): 455 to 660 s each on 16 vCPUs (Intel Xeon).", "HSE06-D3(BJ) single points on 6 structures in the DFT code, with a search for lower electronic states, 2 runs (166 to 178 atoms): 1,362 to 3,111 s each on 16 vCPUs (AMD EPYC, Intel Xeon).", "ωB97M-V single points on 6 structures in the DFT code, with a search for lower electronic states, 2 runs (166 to 178 atoms): 3,440 to 11,022 s each on 16 vCPUs (AMD EPYC, Intel Xeon).", "r²SCAN+rVV10 force constants by finite differences in the DFT code, 5 runs (31 to 166 atoms): 221 to 1,734 s each on 16 vCPUs (AMD EPYC, Intel Xeon)."]}